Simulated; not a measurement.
{"series": "dissociative adsorption, as the face changes (reaction: CBr₄(g) → CBr₃* + Br*; crystal: InAs; cover of the other sites: none)", "what_changes": "the face", "about": "These values are gathered from the members' own records, and the series may have further members that aren't given here. A pair of members is compared in the methods that have both. The methods disagree on it if two put it in opposite orders, each by more than any stated margin, and it's otherwise too close to tell if one is within that margin. Signs are counted likewise. A percentage is null where the mean size is within the margin. Agreement between methods doesn't show that they're right.", "quantities": [{"quantity": "the adsorption energy, in eV", "methods_and_checks": ["Plane-wave PAW DFT on slabs in the DFT code, with no zero-point terms. A learned potential proposed the structures, r²SCAN+rVV10 converged them, and any other method is a single point on those. This sort of step missed our check against measurements. Against 3 measured activation energies of hydrides' and HCl's sticking on Si(001) and Ge(001), with zero-point terms added and the lowest of our mechanisms for each, r²SCAN+rVV10 was off by 0.33 eV on average (98% of their mean size), and too low in each. On the same structures the error was 0.26 eV (77%) in HSE06-D3(BJ), 0.21 eV (62%) in rev-vdW-DF2, 0.19 eV (57%) in RPBE. An apparent activation energy of sticking is only a rough measure of the saddle's energy from the gas. RPBE has no dispersion term, so can put a state that dispersion binds, as it does a large adsorbed molecule, far too high. The methods' agreement is therefore also counted without it."], "members": [{"member": "(001)-β2(2×4), at the two atoms of one dimer (bare As and bare As)", "note": "Its own record lists a doubt.", "r²SCAN+rVV10": -0.88, "HSE06-D3(BJ)": -1.0, "rev-vdW-DF2": -0.74, "RPBE": 0.09}, {"member": "(110), at two bonded surface atoms (bare In and bare As)", "note": "Its own record lists a doubt. Its barrier is out of a deeper well, in which a bond has already changed. Its reaction energy is for the product in which CBr₃ goes to the As atom and Br to the In atom, and its other values are for a path on which CBr₃ goes to the In atom and Br to the As atom.", "r²SCAN+rVV10": -0.69, "HSE06-D3(BJ)": -0.83, "rev-vdW-DF2": -0.61, "RPBE": 0.11}, {"member": "(111)B-2×2, at two atoms of one trimer (bare As and bare As)", "note": "Its own record lists a doubt. ", "r²SCAN+rVV10": -0.63, "HSE06-D3(BJ)": -0.86, "rev-vdW-DF2": -0.56, "RPBE": 0.33}], "agreement": {"margin": 0.03, "all methods but RPBE": {"on_each_member's_sign": {"agree": 3, "disagree": 0}, "on_each_pair's_order": {"agree": 2, "disagree": 0, "too_close_to_tell": 1}}, "all methods": {"on_each_member's_sign": {"agree": 0, "disagree": 3}, "on_each_pair's_order": {"agree": 1, "disagree": 0, "too_close_to_tell": 2}}, "HSE06-D3(BJ) against r²SCAN+rVV10": {"on_each_member's_sign": {"agree": 3, "disagree": 0}, "on_each_pair's_order": {"agree": 2, "disagree": 0, "too_close_to_tell": 1}, "mean_difference": -0.163, "mean_absolute_difference_as_percent_of_the_mean_size": 22.3, "mean_absolute_difference_in_changes_between_members_as_percent_of_their_mean_size": 44.0}, "rev-vdW-DF2 against r²SCAN+rVV10": {"on_each_member's_sign": {"agree": 3, "disagree": 0}, "on_each_pair's_order": {"agree": 3, "disagree": 0}, "mean_difference": 0.0967, "mean_absolute_difference_as_percent_of_the_mean_size": 13.2, "mean_absolute_difference_in_changes_between_members_as_percent_of_their_mean_size": 28.0}, "RPBE against r²SCAN+rVV10": {"on_each_member's_sign": {"agree": 0, "disagree": 3}, "on_each_pair's_order": {"agree": 2, "disagree": 0, "too_close_to_tell": 1}, "mean_difference": 0.91, "mean_absolute_difference_as_percent_of_the_mean_size": 124.1, "mean_absolute_difference_in_changes_between_members_as_percent_of_their_mean_size": 68.0}}}, {"quantity": "the reaction energy, in eV", "methods_and_checks": ["Plane-wave PAW DFT on slabs in the DFT code, with no zero-point terms. A learned potential proposed the structures, r²SCAN+rVV10 converged them, and any other method is a single point on those. This sort of step missed our check against measurements. Against 3 measured activation energies of hydrides' and HCl's sticking on Si(001) and Ge(001), with zero-point terms added and the lowest of our mechanisms for each, r²SCAN+rVV10 was off by 0.33 eV on average (98% of their mean size), and too low in each. On the same structures the error was 0.26 eV (77%) in HSE06-D3(BJ), 0.21 eV (62%) in rev-vdW-DF2, 0.19 eV (57%) in RPBE. An apparent activation energy of sticking is only a rough measure of the saddle's energy from the gas. RPBE has no dispersion term, so can put a state that dispersion binds, as it does a large adsorbed molecule, far too high. The methods' agreement is therefore also counted without it."], "members": [{"member": "(001)-β2(2×4), at the two atoms of one dimer (bare As and bare As)", "note": "Its value was withheld."}, {"member": "(110), at two bonded surface atoms (bare In and bare As)", "note": "Its own record lists a doubt. Its barrier is out of a deeper well, in which a bond has already changed. Its reaction energy is for the product in which CBr₃ goes to the As atom and Br to the In atom, and its other values are for a path on which CBr₃ goes to the In atom and Br to the As atom.", "r²SCAN+rVV10": -2.39, "HSE06-D3(BJ)": -2.68, "rev-vdW-DF2": -2.13, "RPBE": -0.98}, {"member": "(111)B-2×2, at two atoms of one trimer (bare As and bare As)", "note": "Its own record lists a doubt. ", "r²SCAN+rVV10": -1.3, "HSE06-D3(BJ)": -1.64, "rev-vdW-DF2": -1.19, "RPBE": -0.03}], "agreement": {"margin": 0.03, "all methods but RPBE": {"on_each_member's_sign": {"agree": 2, "disagree": 0}, "on_each_pair's_order": {"agree": 1, "disagree": 0}}, "all methods": {"on_each_member's_sign": {"agree": 1, "disagree": 0, "too_close_to_tell": 1}, "on_each_pair's_order": {"agree": 1, "disagree": 0}}, "HSE06-D3(BJ) against r²SCAN+rVV10": {"on_each_member's_sign": {"agree": 2, "disagree": 0}, "on_each_pair's_order": {"agree": 1, "disagree": 0}, "mean_difference": -0.315, "mean_absolute_difference_as_percent_of_the_mean_size": 17.1, "mean_absolute_difference_in_changes_between_members_as_percent_of_their_mean_size": 4.6}, "rev-vdW-DF2 against r²SCAN+rVV10": {"on_each_member's_sign": {"agree": 2, "disagree": 0}, "on_each_pair's_order": {"agree": 1, "disagree": 0}, "mean_difference": 0.185, "mean_absolute_difference_as_percent_of_the_mean_size": 10.0, "mean_absolute_difference_in_changes_between_members_as_percent_of_their_mean_size": 13.8}, "RPBE against r²SCAN+rVV10": {"on_each_member's_sign": {"agree": 1, "disagree": 0, "too_close_to_tell": 1}, "on_each_pair's_order": {"agree": 1, "disagree": 0}, "mean_difference": 1.34, "mean_absolute_difference_as_percent_of_the_mean_size": 72.6, "mean_absolute_difference_in_changes_between_members_as_percent_of_their_mean_size": 12.8}}}]}